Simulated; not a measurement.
{"formula": "PdAg2Bi", "space_group": "F-43m", "property": "orbital make-up of the electronic states", "method": {"name": "r²SCAN, with Löwdin's projections of the states", "program": "our DFT code", "known_error": "In our tests on 61 crystals, our DFT code and VASP agreed within 0.05 eV on a centre and 1 point on a share nine times in ten, but another choice of orbitals often changes a share by 10 to 60% of itself, and typically moves a centre by 0.1 eV, or by 0.3 for an early metal's d and 0.7 for a metal's p."}, "notes": ["Our DFT code projects the states on free atoms' orbitals, made orthogonal by Löwdin's method, and our own script averages over energy, so counts and shares are approximate.", "A shell's centre is the mean energy of the middle 80% of its filled states, over all its element's atoms, and its marks are the means around their 10% and 90% points. Its count includes its share of the bonds, so a formally empty shell has one too.", "Energies are from the Fermi level, and states are counted down to −12 eV, or −17 for Bi 6s and Bi 6p. A shell may have gaps between its marks, so its centre is a mean and needn't be a level. Weight in a distant band can pull a mark far out, and the centre too.", "Densities of states are of both spins, and are converged to about 5%, except beside narrow peaks and in dips. Those at the Fermi level are averaged over about 0.1 eV, so beside a steep edge they take in its tail.", "The rest of the states lies in shells that aren't named, such as most elements' outer s, or in no orbital, as between the atoms. Most metals' empty p shells aren't projected on, so their neighbours' counts and shares take in part of that weight.", "These states are calculated without spin–orbit coupling, which would split Bi 6p."], "values": {"filled_shells": {"Pd 4d": {"electrons_per_atom": 9.5, "centre_eV": -2.61, "lower_mark_eV": -4.4, "upper_mark_eV": -1.4}, "Ag 4d": {"electrons_per_atom": 9.9, "centre_eV": -4.97, "lower_mark_eV": -5.9, "upper_mark_eV": -3.6}, "Bi 6s": {"electrons_per_atom": 1.9, "centre_eV": -11.2, "lower_mark_eV": -12.2, "upper_mark_eV": -3.1}, "Bi 6p": {"electrons_per_atom": 3.5, "centre_eV": -3.72, "lower_mark_eV": -6.3, "upper_mark_eV": -0.7}}, "states_at_the_fermi_level_per_eV_per_atom": 0.26, "mean_states_per_eV_per_atom_in_ranges_from_the_fermi_level": {"−1.5 to 0 eV": 0.45, "−0.3 to 0 eV": 0.31, "0 to 0.3 eV": 0.22, "0 to 1.5 eV": 0.33}, "shares_at_the_fermi_level_percent": {"Bi 6p": 44, "Pd 4d": 19, "Ag 4d": 8, "Bi 6s": 3, "the rest": 26}, "states_at_the_fermi_level_per_eV_per_atom_of_its_element": {"Pd 4d": 0.2, "Ag 4d": 0.04, "Bi 6s": 0.034, "Bi 6p": 0.46}}, "structure": {"cell": {"a": 6.758}, "sites": [["Pd", "4a", 0, 0, 0], ["Ag", "4b", 0.5, 0.5, 0.5], ["Ag", "4c", 0.25, 0.25, 0.25], ["Bi", "4d", 0.75, 0.75, 0.75]], "relaxed_in": "r²SCAN", "starting_structure": "a calculated one from the Open Quantum Materials Database"}, "ground_state": {"method": "r²SCAN", "program": "our DFT code", "energy_above_hull_meV_per_atom": 118, "magnetic_order": "none"}, "notes_on_the_results": {"notes": ["Within 1.5 eV of the Fermi level the density of states, per eV and atom and averaged over about 0.1 eV, is highest (0.97) at −1.40 eV. Within 1.5 eV of the Fermi level it is lowest (0.20) at +0.45 eV.", "The remaining notes are on the crystal's structure and ground state.", "Spin–orbit coupling takes the ground state's density of states at the Fermi level from 0.26 to 0.31 per eV per atom."]}, "run_times": {"this_property": ["Our DFT code, r²SCAN single point with density of states (4 atoms, 9×9×9 k-mesh, 17×17×17 k-mesh for the density of states): 30 s on 4 vCPUs (Intel Xeon)."]}}